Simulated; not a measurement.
{"formula": "Au2SnTe", "space_group": "P2_1/m", "property": "Bader charges", "method": {"name": "r²SCAN+rVV10, with Bader's analysis of the density", "program": "our DFT code", "known_error": "In our tests on over 100 crystals, our DFT code's and VASP's mean charges of an element differed by 0.01 e in the median, and by about 0.3 e at most, in perchlorates, where our DFT code's match a calculation with all the electrons."}, "notes": ["A Bader charge is not an oxidation state: in a salt it's usually smaller, and in an alloy it also counts how the atoms share the space.", "Our own script averages the atoms' charges, and gives any maximum of the density on a bond between two like atoms of a non-metal or metalloid to those atoms.", "Electrons between the atoms, as in an electride, count as an atom's unless the density has a maximum there.", "The values leave out spin–orbit coupling."], "structure": {"cell": {"a": 4.668, "b": 7.002, "c": 6.074, "beta": 106.69}, "sites": [["Au", "4f", 0.2347, 0.0525, 0.2286], ["Sn", "2e", 0.5183, 0.25, 0.9494], ["Te", "2e", 0.9698, 0.25, 0.563]], "relaxed_in": "r²SCAN+rVV10", "starting_structure": "a calculated one from the Alexandria database"}, "values": {"mean_charges_e": {"Au": -0.38, "Sn": 0.79, "Te": -0.03}, "mean_basin_volumes_Å3": {"Au": 23.5, "Sn": 20.6, "Te": 27.5}}, "ground_state": {"method": "r²SCAN+rVV10", "program": "our DFT code", "energy_above_hull_meV_per_atom": 105, "magnetic_order": "none"}, "run_times": {"this_property": ["Our DFT code, r²SCAN+rVV10 single point with Bader charges (8 atoms, 480 k-points): 16 s on 16 vCPUs (AMD EPYC)."]}}